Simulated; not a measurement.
{"formula": "Ti4Rh5Zn", "space_group": "P4/mmm", "property": "plasma frequency and Fermi velocity", "method": {"name": "r²SCAN", "program": "The DFT code and BoltzTraP2 26.3.1", "known_error": "In our tests on 28 metals, its plasma frequencies missed the measured ones by 13% in the median and were mostly too high, most of all in the magnets Fe and FeSn, at 1.7 and 2.6 times the measured."}, "notes": ["BoltzTraP2 interpolated the bands from 891 irreducible k-points. The sums over the Fermi surface are at 300 K, without spin–orbit coupling. The plasma frequency is Drude's, unscreened. All electrons are taken to have one mean free path λ, which isn't calculated. Correlations that make electrons heavier are left out."], "structure": {"cell": {"a": 3.125, "c": 14.801}, "sites": [["Ti", "2g", 0, 0, 0.1007], ["Ti", "2g", 0, 0, 0.3072], ["Rh", "1c", 0.5, 0.5, 0], ["Rh", "2h", 0.5, 0.5, 0.2022], ["Rh", "2h", 0.5, 0.5, 0.3999], ["Zn", "1b", 0, 0, 0.5]], "relaxed_in": "r²SCAN", "starting_structure": "a calculated one from the Alexandria database"}, "values": {"plasma_frequency_eV": 4.17, "rms_fermi_velocity_1e5_m_per_s": 3.4, "resistivity_times_mean_free_path_1e-16_ohm_m2": 10.1, "lowest_plasma_frequency_eV": 1.5, "highest_plasma_frequency_eV": 5.0, "resistivity_times_mean_free_path_along_best_axis_1e-16_ohm_m2": 7.04, "resistivity_times_mean_free_path_along_worst_axis_1e-16_ohm_m2": 73.0}, "ground_state": {"method": "r²SCAN", "program": "dft", "energy_above_hull_meV_per_atom": 38, "magnetic_order": "none"}, "notes_on_the_results": {"notes": ["The plasma frequency is 5.00 eV in the ab plane and 1.50 along c, with a root mean square of 4.17. On their own k-mesh, these sums have 0.83 states per eV and atom at the Fermi level.", "The resistivity times λ is 7.04 × 10⁻¹⁶ Ω m² in the ab plane and 73.0 along c, with a harmonic mean of 10.1."]}, "run_times": {"this_property": ["r²SCAN single point with band energies (10 atoms, 324 k-points, bands at 63 k-points): 9 s on 4 vCPUs (AMD EPYC).", "r²SCAN single point with band energies, 6 runs (10 atoms, 324 k-points): from 11 s (bands at 144 k-points) to 23 s (bands at 320 k-points) on 16 vCPUs, summing to 1.8 min.", "BoltzTraP2, band interpolation and Boltzmann transport, 4 runs (10 atoms, 9 bands): from 3 s (144 irreducible k-points) to 8 s (891 irreducible k-points) on 4 vCPUs (Intel Xeon), summing to 20 s.", "Together these used 30 vCPU-minutes."]}}